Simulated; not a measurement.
{"formula": "Fe2SbAs3", "space_group": "Pm", "property": "magnetic moments under pressure", "method": {"name": "r²SCAN, from cells of slightly less and more volume with the shape and atoms relaxed, at 0 K", "program": "dft", "known_error": "In our tests of r²SCAN on three strongly magnetic metals, the net moment's fall with pressure was within 12% of the measured one in two of them, but three times too small in YFe₂, and in 29 crystals whose d ln m/d ln V was 1 or more, another meta-GGA found no magnetic order in half, and typically differed by a factor of two in the rest."}, "notes": ["The values leave out spin–orbit coupling.", "The remaining notes are on the crystal's structure and ground state.", "r²SCAN puts the magnetic metals Cr, Fe and Co too low in energy beside many of their compounds, so one that has been made can seem unstable, most of all where that element is among its competing phases.", "r²SCAN can give a metal moments that are too large, or that the real one lacks, and can choose the wrong order."], "caution": "Some of these results are doubtful; see the notes after them.", "values": {"log_moment_slope_with_log_volume": 2.69, "hydrostatic_bulk_modulus_GPa": 92.7}, "structure": {"cell": {"a": 5.26, "b": 3.178, "c": 6.168, "beta": 90.99}, "sites": [["Fe", "1a", 0, 0, 0], ["Fe", "1b", 0.4694, 0.5, 0.5182], ["Sb", "1a", 0.8109, 0, 0.3695], ["As", "1a", 0.1839, 0, 0.6618], ["As", "1b", 0.3071, 0.5, 0.1337], ["As", "1b", 0.6845, 0.5, 0.8793]], "relaxed_in": "r²SCAN", "starting_structure": "a calculated one from the Open Quantum Materials Database"}, "ground_state": {"method": "r²SCAN", "program": "dft", "energy_above_hull_meV_per_atom": 61, "magnetic_order": "ferrimagnetic", "kind_of_order_is_decided_in_this_method": false}, "notes_on_the_results": {"notes": ["With 2% less and more volume (steps of 0.02 in ln V), and the shape and atoms relaxed, in the same magnetic order, the pressure changes by +1.97 and −1.74 GPa, which is a bulk modulus of 92.7 GPa. Each 1% of volume changes a by 0.13%, b by 0.60% and c by 0.27%, and the angles too.", "The integral of the spin density's size, which is 0.59 μB per atom, changes by −5.17% when squeezed and by +5.58% when stretched, so d ln m/d ln V is 2.69. The net moment changes by +0.004 and −0.021 μB per formula unit.", "Its elastic constants didn't settle whether the structure is mechanically stable, and these results are for it with its symmetry kept.", "The remaining notes are on the crystal's structure and ground state.", "The magnetic order is undecided, since the lowest states are too close to rank with confidence."]}, "run_times": {"this_property": ["r²SCAN relaxation in a fixed cell, 9 runs (6 atoms, 840 k-points, spin-polarised): from 30 s (3 steps) to 73 s (5 steps) on 16 vCPUs (AMD EPYC), summing to 6.6 min."]}}